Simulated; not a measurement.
{"formula": "Sc5Rh6Ga", "space_group": "Immm", "property": "electric field gradients and quadrupole couplings", "method": {"name": "r²SCAN", "program": "dft", "known_error": "In our tests on 74 crystals, 83 quadrupole couplings of various elements lay typically 10% from the measured ones, and within 25% four times in five, though small ones can be far off."}, "notes": ["The gradients are for atoms at rest. Vzz is the tensor's principal value of largest size. A coupling is the size of eQVzz/h, for the isotope's tabulated quadrupole moment Q (Stone, IAEA, INDC(NDS)-0833, 2021). A site's number counts its element's sites in the structure's order."], "values": {"sites": {"Sc1": {"Vzz_1e21_V_per_m2": -1.12, "asymmetry": 0.5, "isotope": "45Sc", "quadrupole_coupling_size_MHz": 5.94, "highest_NQR_line_MHz": 1.24}, "Sc2": {"Vzz_1e21_V_per_m2": -0.3, "asymmetry": 0.7, "isotope": "45Sc", "quadrupole_coupling_size_MHz": 1.61, "highest_NQR_line_MHz": 0.328}, "Sc3": {"Vzz_1e21_V_per_m2": 0.18, "asymmetry": 0.74, "isotope": "45Sc", "quadrupole_coupling_size_MHz": 0.98, "highest_NQR_line_MHz": 0.198}, "Rh1": {"Vzz_1e21_V_per_m2": -4.24, "asymmetry": 0.72}, "Rh2": {"Vzz_1e21_V_per_m2": -3.49, "asymmetry": 0.23}, "Ga": {"Vzz_1e21_V_per_m2": -0.61, "asymmetry": 0.54, "Vzz_axis": "along c", "isotope": "69Ga", "quadrupole_coupling_size_MHz": 2.5, "highest_NQR_line_MHz": 1.31}}}, "structure": {"cell": {"a": 4.477, "b": 6.372, "c": 13.412}, "sites": [["Sc", "2a", 0, 0, 0], ["Sc", "4i", 0, 0, 0.3406], ["Sc", "4j", 0.5, 0, 0.1691], ["Rh", "4h", 0, 0.2504, 0.5], ["Rh", "8l", 0, 0.2515, 0.165], ["Ga", "2d", 0.5, 0, 0.5]], "relaxed_in": "r²SCAN", "starting_structure": "a calculated one from the Alexandria database"}, "ground_state": {"method": "r²SCAN", "program": "dft", "energy_above_hull_meV_per_atom": 19, "magnetic_order": "none"}, "notes_on_the_results": {"notes": ["By Löwdin's projections, Ga's p orbital along the axis of Vzz holds 0.84 electrons, and the two across it 0.83 each on average. These counts move charge from anions to cations, so they compare only between sites with like neighbours, and to about 0.03 electron. In our tests an imbalance of under 0.2 electron followed the gradient poorly.", "At Sc1, Sc2, Sc3, Rh1 and Rh2, a coarser mesh of k-points may change the gradient by up to a quarter, or by 0.04 × 10²¹ V/m² where it is small."]}, "run_times": {"this_property": ["r²SCAN single point with electric field gradients, 2 runs (12 atoms): 10 s (480 k-points) and 17 s (960 k-points) on 16 vCPUs (AMD EPYC).", "r²SCAN single point (12 atoms, 480 k-points): 17 s on 16 vCPUs (AMD EPYC).", "Together these used 12 vCPU-minutes."]}}